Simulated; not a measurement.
{"material": "amorphous Sc₀.₅Tb₀.₅O₁.₀₉N₀.₂₇ on InP", "family": "amorphous insulators on silicon, germanium and other cubic channels", "design": {"channel": "InP", "host": "Tb", "guest": "Sc", "share": 0.5, "nitrogen": 0.2}, "what": "one cell of amorphous Sc₀.₅Tb₀.₅O₁.₀₉N₀.₂₇", "formula": "Sc22Tb22N12O48", "method": "Quenched from the melt with the learned potential PET-MAD, which also gave the vibrations, and relaxed with its cell in r²SCAN (our DFT code). The gap with vibrations is from one snapshot, so its difference from the gap at rest is noisy. A gap is at Γ. It passes over one filled level for every 20 anions, and up to as many empty ones that are spread over fewer than ten atoms. The optical permittivity is from r²SCAN in VASP.", "check_against_measurements": {"summary": "This method failed its check, against internal photoemission from one group on 12 channels and photoemission from seven groups on silicon. Between channels, a change in the insulator's conduction edge over the channel's valence edge was 0.68 eV off (root mean square), where 0.5 was allowed and predicting no change gives 0.70. A change of insulator was 0.69 eV off for electrons, against 0.64, and 0.87 for holes, against 0.92. Without silica, both were about twice as far off as predicting no change. Against internal photoemission, the conduction edges of insulators other than silica lay 0.5 eV too low on silicon, on average, and 0.5 eV too high on germanium. Barriers for holes were 0.7 eV too high on average, and Al₂O₃'s and HfO₂'s on silicon 0.9 to 2.3 eV too high. Nine of the alloy channels weren't compared, SiGe among them. The channel's gap, which the barrier for electrons subtracts, is unchecked, as are the density, the permittivity and the bonds.", "properties": {}}, "known_limit": "Where our DFT code holds a lanthanide's 4f shell in the core, it uses pslibrary's PAW files with an added f projector. That projector was set by agreement with VASP, so a repeat in VASP isn't wholly independent.", "caveats": ["The learned potential treated Tb as Y. DFT has Tb with its 4f shell in the core, so the edges leave out any 4f levels.", "By our own rule, a cell is partly crystallised if its cations' strongest Bragg peak is over half a perfect crystal's. Glassy ones have 0.15 to 0.4 of it, and some lie between.", "The hybrid's gaps of these glasses can miss those of real films by about 2 eV either way. Silica's is 9.9 eV against a measured 8.9 (Afanas'ev and Stesmans, 2000)."], "quench_ps": 14.1, "partly_crystallised": false, "density_g_cm3": 6.064, "optical_permittivity_zz": 4.561, "gap_ev": {"r2scan": 3.268, "hse06": 4.037, "dielectric_dependent_pbe0": 4.535, "dielectric_dependent_pbe0_with_vibrations": 4.24}, "cations": {"Sc": {"anions_around": 5.409, "median_bond_angstrom": 2.127}, "Tb": {"anions_around": 6.227, "median_bond_angstrom": 2.321}}, "largest_force_left_ev_angstrom": 0.015, "structure_from_learned_potential": {"lattice_angstrom": [[11.391, 0.0, 0.0], [0.0, 11.391, 0.0], [0.0, 0.0, 11.391]], "sites_fractional": [["O", 0.833, 0.4808, 0.145], ["Sc", 0.9795, 0.2781, 0.7767], ["Sc", 0.5093, 0.2706, 0.4121], ["O", 0.2572, 0.5749, 0.4263], ["Sc", 0.6081, 0.0916, 0.1413], ["Tb", 0.7528, 0.2692, 0.6006], ["O", 0.8773, 0.3969, 0.6858], ["Sc", 0.9993, 0.764, 0.7615], ["O", 0.9938, 0.4239, 0.9176], ["O", 0.6158, 0.4136, 0.3566], ["Sc", 0.4799, 0.8121, 0.4747], ["O", 0.189, 0.902, 0.2788], ["N", 0.3887, 0.265, 0.5558], ["O", 0.3488, 0.7814, 0.7405], ["Tb", 0.9891, 0.4367, 0.5283], ["Sc", 0.3055, 0.6547, 0.5834], ["O", 0.3021, 0.4924, 0.6599], ["O", 0.6373, 0.8489, 0.7824], ["Sc", 0.9199, 0.6366, 0.2585], ["O", 0.237, 0.1484, 0.0201], ["O", 0.8578, 0.6848, 0.8526], ["Sc", 0.8462, 0.3456, 0.0219], ["O", 0.2363, 0.3902, 0.8947], ["Tb", 0.1125, 0.2964, 0.0202], ["N", 0.8933, 0.9429, 0.8145], ["O", 0.3679, 0.0877, 0.7625], ["O", 0.5667, 0.5789, 0.7931], ["O", 0.7766, 0.6711, 0.6071], ["O", 0.9483, 0.0587, 0.3008], ["O", 0.112, 0.1495, 0.7813], ["Tb", 0.8884, 0.0962, 0.1226], ["Tb", 0.2776, 0.2702, 0.7394], ["Tb", 0.3664, 0.2502, 0.167], ["O", 0.8221, 0.7115, 0.0994], ["O", 0.6179, 0.1746, 0.511], ["N", 0.4789, 0.6382, 0.5407], ["O", 0.1563, 0.038, 0.5046], ["Tb", 0.6661, 0.5842, 0.4695], ["O", 0.4546, 0.3418, 0.7851], ["Sc", 0.4774, 0.5104, 0.2609], ["Tb", 0.7972, 0.3677, 0.2974], ["O", 0.0359, 0.9783, 0.0613], ["O", 0.6041, 0.9165, 0.18], ["O", 0.0621, 0.5763, 0.1659], ["O", 0.6527, 0.8122, 0.4489], ["Tb", 0.3285, 0.516, 0.0188], ["Sc", 0.2466, 0.7403, 0.3378], ["O", 0.3764, 0.3791, 0.3321], ["Tb", 0.5699, 0.31, 0.9243], ["Sc", 0.9388, 0.6907, 0.5101], ["Sc", 0.2836, 0.4009, 0.4892], ["O", 0.604, 0.6461, 0.2517], ["Tb", 0.7626, 0.5364, 0.7593], ["Tb", 0.1343, 0.5158, 0.7749], ["N", 0.8632, 0.5406, 0.4018], ["Sc", 0.3728, 0.0653, 0.9424], ["O", 0.2828, 0.8127, 0.5018], ["O", 0.2281, 0.3912, 0.1389], ["Tb", 0.6677, 0.5672, 0.0644], ["Tb", 0.325, 0.0187, 0.3778], ["N", 0.937, 0.8671, 0.5628], ["N", 0.7261, 0.4294, 0.9291], ["O", 0.0658, 0.7073, 0.3666], ["N", 0.0391, 0.6205, 0.6384], ["Tb", 0.4475, 0.7938, 0.1203], ["Sc", 0.4893, 0.4776, 0.6745], ["O", 0.7387, 0.2265, 0.1543], ["O", 0.2259, 0.136, 0.2575], ["Sc", 0.193, 0.999, 0.1294], ["O", 0.9849, 0.2701, 0.1731], ["O", 0.3757, 0.6871, 0.955], ["Sc", 0.7884, 0.0934, 0.8449], ["Sc", 0.182, 0.5019, 0.2675], ["Tb", 0.7592, 0.8352, 0.9464], ["Sc", 0.5035, 0.1386, 0.6421], ["Sc", 0.5098, 0.7343, 0.8311], ["Sc", 0.6948, 0.8019, 0.2726], ["O", 0.4098, 0.8384, 0.3144], ["O", 0.5946, 0.7379, 0.9947], ["N", 0.4906, 0.1607, 0.0325], ["Tb", 0.0146, 0.9002, 0.374], ["Sc", 0.0387, 0.0238, 0.8931], ["O", 0.8935, 0.2822, 0.446], ["N", 0.3165, 0.9138, 0.0241], ["Tb", 0.0103, 0.0267, 0.6399], ["N", 0.1097, 0.6764, 0.8895], ["N", 0.495, 0.4458, 0.0934], ["O", 0.1333, 0.9052, 0.7756], ["O", 0.4455, 0.9839, 0.5455], ["Sc", 0.2456, 0.791, 0.8948], ["Tb", 0.0589, 0.2055, 0.3412], ["O", 0.739, 0.024, 0.0098], ["O", 0.8606, 0.796, 0.3195], ["O", 0.4772, 0.1438, 0.2888], ["Tb", 0.9651, 0.605, 0.0001], ["O", 0.8805, 0.1573, 0.6875], ["O", 0.1301, 0.3795, 0.398], ["Tb", 0.2841, 0.943, 0.6519], ["Tb", 0.7457, 0.8542, 0.6224], ["O", 0.6464, 0.1763, 0.7618], ["O", 0.3255, 0.6211, 0.2029], ["O", 0.6509, 0.4419, 0.6097], ["O", 0.1121, 0.3505, 0.6606], ["N", 0.9233, 0.1867, 0.9364]]}, "structure_after_r2scan": {"lattice_angstrom": [[11.507, -0.051, 0.217], [-0.051, 11.337, -0.236], [0.217, -0.236, 11.389]], "sites_fractional": [["O", 0.8274, 0.4821, 0.1488], ["Sc", 0.9763, 0.2808, 0.7806], ["Sc", 0.5127, 0.2707, 0.404], ["O", 0.2748, 0.5744, 0.4215], ["Sc", 0.6056, 0.0944, 0.1335], ["Tb", 0.7557, 0.2628, 0.6022], ["O", 0.8729, 0.3956, 0.693], ["Sc", 0.9961, 0.7639, 0.7675], ["O", 0.9968, 0.4223, 0.9157], ["O", 0.6148, 0.4195, 0.3541], ["Sc", 0.4869, 0.8195, 0.473], ["O", 0.1956, 0.9053, 0.2824], ["N", 0.3762, 0.2479, 0.5357], ["O", 0.3444, 0.7741, 0.7452], ["Tb", 0.9862, 0.436, 0.5366], ["Sc", 0.3172, 0.6515, 0.5846], ["O", 0.3063, 0.4847, 0.6523], ["O", 0.6348, 0.8344, 0.7861], ["Sc", 0.9147, 0.6262, 0.2558], ["O", 0.2407, 0.1558, 0.028], ["O", 0.8527, 0.6849, 0.8562], ["Sc", 0.8385, 0.3409, 0.0255], ["O", 0.2434, 0.3938, 0.893], ["Tb", 0.114, 0.3016, 0.0192], ["N", 0.8928, 0.9406, 0.8128], ["O", 0.3655, 0.0906, 0.7632], ["O", 0.5549, 0.5584, 0.801], ["O", 0.783, 0.6726, 0.6076], ["O", 0.9516, 0.0561, 0.2991], ["O", 0.1124, 0.1585, 0.7947], ["Tb", 0.8843, 0.0943, 0.1243], ["Tb", 0.2722, 0.2677, 0.7295], ["Tb", 0.3676, 0.2578, 0.1647], ["O", 0.805, 0.715, 0.106], ["O", 0.6154, 0.183, 0.5064], ["N", 0.4886, 0.639, 0.5499], ["O", 0.1742, 0.0328, 0.5234], ["Tb", 0.6701, 0.5903, 0.4669], ["O", 0.4635, 0.3183, 0.7506], ["Sc", 0.4681, 0.5183, 0.2702], ["Tb", 0.7959, 0.3652, 0.3016], ["O", 0.042, 0.986, 0.0609], ["O", 0.613, 0.9124, 0.1703], ["O", 0.0561, 0.5719, 0.156], ["O", 0.659, 0.8118, 0.4488], ["Tb", 0.3249, 0.5205, 0.0279], ["Sc", 0.2566, 0.7488, 0.3436], ["O", 0.3836, 0.3758, 0.3323], ["Tb", 0.5659, 0.3093, 0.9057], ["Sc", 0.9477, 0.6883, 0.5091], ["Sc", 0.2816, 0.3962, 0.4804], ["O", 0.6013, 0.6476, 0.259], ["Tb", 0.7556, 0.538, 0.7587], ["Tb", 0.14, 0.5184, 0.7755], ["N", 0.8699, 0.5365, 0.4018], ["Sc", 0.3713, 0.0701, 0.9401], ["O", 0.2951, 0.8063, 0.5079], ["O", 0.2222, 0.3967, 0.1479], ["Tb", 0.6602, 0.5622, 0.0703], ["Tb", 0.3292, 0.0353, 0.3876], ["N", 0.9408, 0.8662, 0.5564], ["N", 0.7269, 0.4235, 0.9292], ["O", 0.0777, 0.6955, 0.3594], ["N", 0.039, 0.619, 0.6404], ["Tb", 0.4441, 0.7999, 0.1208], ["Sc", 0.4928, 0.4723, 0.6634], ["O", 0.7368, 0.2277, 0.155], ["O", 0.2283, 0.142, 0.2645], ["Sc", 0.1949, 0.0053, 0.1353], ["O", 0.9788, 0.271, 0.1745], ["O", 0.3662, 0.69, 0.9562], ["Sc", 0.7893, 0.0905, 0.8448], ["Sc", 0.1667, 0.519, 0.2753], ["Tb", 0.7453, 0.8332, 0.9507], ["Sc", 0.5004, 0.1491, 0.64], ["Sc", 0.5029, 0.7225, 0.8309], ["Sc", 0.7012, 0.7989, 0.262], ["O", 0.4157, 0.8485, 0.3182], ["O", 0.5858, 0.7256, 0.9933], ["N", 0.4949, 0.1644, 0.0228], ["Tb", 0.0132, 0.8954, 0.3659], ["Sc", 0.0368, 0.0268, 0.8947], ["O", 0.8915, 0.2812, 0.4467], ["N", 0.3195, 0.9208, 0.0257], ["Tb", 0.0165, 0.0222, 0.6432], ["N", 0.1011, 0.6829, 0.8909], ["N", 0.486, 0.4485, 0.0989], ["O", 0.1319, 0.9068, 0.7802], ["O", 0.4528, 0.984, 0.5495], ["Sc", 0.2414, 0.7941, 0.8985], ["Tb", 0.0551, 0.2135, 0.3338], ["O", 0.7364, 0.0266, 0.0069], ["O", 0.8645, 0.7875, 0.3193], ["O", 0.4808, 0.1445, 0.2781], ["Tb", 0.9553, 0.6035, 0.9972], ["O", 0.8844, 0.1548, 0.6875], ["O", 0.1273, 0.3888, 0.3982], ["Tb", 0.288, 0.9403, 0.6571], ["Tb", 0.748, 0.8551, 0.6232], ["O", 0.6501, 0.1706, 0.7588], ["O", 0.3235, 0.6331, 0.2046], ["O", 0.6574, 0.4427, 0.604], ["O", 0.107, 0.3497, 0.6618], ["N", 0.9188, 0.1846, 0.9395]]}, "run_times": ["r²SCAN and HSE06 on the channel's crystal in our DFT code (8 atoms): 28 s on 16 vCPUs (AMD EPYC).", "melt, quench and vibrations of the glass with PET-MAD, 6 runs (104 atoms): 1,867 to 4,102 s each on 4 vCPUs (AMD EPYC).", "r²SCAN relaxation of the glass in our DFT code, 6 runs (104 atoms): 170 to 653 s each on 16 vCPUs (AMD EPYC, Intel Xeon).", "levels of the glass in our DFT code, once with HSE06 and twice with dielectric-dependent PBE0, 6 runs (104 atoms): 413 to 1,219 s each on 16 vCPUs (Intel Xeon).", "melt and quench of the insulator on the channel with PET-MAD, 10 runs (241 atoms): 643 to 1,554 s each on 16 vCPUs (AMD EPYC, Intel Xeon).", "r²SCAN relaxation of the stack in our DFT code, 10 runs (241 atoms): 414 to 930 s each on 16 vCPUs (Intel Xeon)."]}